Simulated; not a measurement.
{"formula": "GaS", "space_group": "R-3m", "property": "point defect", "of": {"defect": "Se on S's site"}, "method": {"name": "HSE06 supercell at one k-point, with the atoms held where r²SCAN+rVV10 left them after a search in PBEsol, and corrected for its size", "program": "VASP 6.6.1, with our DFT code for the band gap and the permittivities, and pydefect 0.10.1 for the correction", "known_error": "This sort of defect wasn't checked systematically, but donors' levels deeper than 0.1 eV were 0.3 eV from measured ones on average, and anion vacancies' 0.5 eV."}, "notes": ["Charges from +2 to −2 were calculated, in a supercell of 48 atoms whose images lie 10.8 Å apart. There, at one mean-value k-point, away from Γ, VASP relaxed 13 defect structures with PBEsol, and then, with r²SCAN+rVV10, the best at each charge that the defect held. A relaxation stops, often at its first step in the second functional, once it is predicted to gain under 4 meV more in the first or 8 meV in the second, and that gain is counted. One that runs out of steps may have up to 50 meV left. The size correction (after Kumagai and Oba) uses a static permittivity of 5.4 to 9.5 by axis.", "An electron that might trap itself beside it wasn't sought. Only the nearest neighbours are listed, so longer bonds may be left out.", "The remaining notes are on the crystal's structure and ground state.", "A real form can lie above another if it is made at high pressure or temperature. DFT can also misrank two forms, as r²SCAN puts rutile above anatase, and hcp Co above bcc.", "The gap in r²SCAN+rVV10 is typically 20 to 30% too narrow, by our tests."], "caution": "Some of these results are doubtful; see the notes after them.", "values": {"host_band_gap_eV": 2.42, "stable_charges": [0], "transition_levels": []}, "structure": {"cell": {"a": 3.588, "c": 23.256}, "sites": [["Ga", "6c", 0, 0, 0.0523], ["S", "6c", 0, 0, 0.2351]], "relaxed_in": "r²SCAN+rVV10", "starting_structure": "a calculated one from the Materials Project"}, "ground_state": {"method": "r²SCAN+rVV10", "program": "our DFT code", "energy_above_hull_meV_per_atom": 6, "magnetic_order": "none"}, "notes_on_the_results": {"notes": ["VASP then ran HSE06 on two of the defect's structures and on the perfect cell, with the atoms held. Those are the states that were stable in r²SCAN or might become so, and the hybrid hasn't tested any other charge. The valence-band top is the perfect cell's highest level, moved by r²SCAN's step from its k-point to the true top, and the gap of 2.4 eV is HSE06's by our DFT code.", "The defect is neutral at every Fermi level, with no level found in the gap. No positive state was found to be stable in the gap. No negative state was found to be stable in the gap (though the crossing (0/−2) lies only 0.28 eV inside the conduction band).", "Counting from the valence-band top, the study from r²SCAN+rVV10's energies, in the same gap, has no level in the gap.", "At a charge of 0, it has 3 Ga at 2.43 Å, where S had 3 Ga at 2.33 Å.", "HSE06 often makes so wide a gap too narrow, by a few tenths of an eV or, in the widest, by over 2 eV, so levels may lie further from one edge or both than is given, and one just inside the true gap may be missed.", "The remaining notes are on the crystal's structure and ground state.", "The crystal lies 6 meV per atom above another structure of this formula, a measured one (COD 9008966) in space group P6_3/mmc."]}, "run_times": {"this_property": ["Our DFT code, r²SCAN single point, 2 runs (4 atoms): 3 s (100 k-points) and 9 s (512 k-points) on 4 vCPUs (Intel Xeon).", "Our DFT code, r²SCAN single point with band energies, 3 runs (4 atoms): from 3 s (100 k-points, bands at 25 k-points) to 5 s (100 k-points, bands at 94 k-points) on 4 vCPUs, summing to 11 s.", "Our DFT code, HSE06 single point with band energies (4 atoms, 100 k-points, bands at 2 k-points): 8 s on 16 vCPUs (AMD EPYC).", "Our DFT code, r²SCAN DFPT Γ-point phonons, permittivity and Born charges with their ground state (4 atoms, 242 k-points, 512-point k-mesh for the density and further k-points of its own for the field's response): 44 s on 4 vCPUs (Intel Xeon 6975P-C).", "pydefect, finite-size charge corrections, 14 runs: 2 to 4 s each on 4 vCPUs (AMD EPYC), summing to 42 s.", "Its runs, timed or not, include those on the perfect crystal, and the semilocal search for the defect's structures."]}}